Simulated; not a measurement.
{"series": "Binding of L, with a charge of −2, to give Y(III) with 2 × L, at a net charge of −1", "what_changes": "the ligand L", "about": "These values are gathered from the members' own records, and the series may have further members that aren't given here. A pair of members is compared in the methods that have both. The methods disagree on it if two put it in opposite orders, each by more than any stated margin, and it's otherwise too close to tell if one is within that margin. Signs are counted likewise. A percentage is null where the mean size is within the margin. Agreement between methods doesn't show that they're right.", "quantities": [{"quantity": "log₁₀ K of binding, with 12 outer waters", "methods_and_checks": ["Single points in def2-TZVPD and SMD water, with any CCSD(T) in a local approximation (DLPNO) and near its basis limit, on B3LYP-D4's structures and vibrations of the lowest forms that a learned potential proposed, at 25 °C. Any CCSD(T) has ωB97M-V's outer waters. All methods share their arrangements, which scatter by about 6 kJ/mol a solute, so small differences between members may be chance. Against 553 binding constants that were measured, or follow from measured constants, ωB97M-V's values with 12 outer waters were 2.5 powers of ten off on average (50% of their mean size), with a mean error of +1.8. The other methods' average misses were: PBE0-D3(BJ) 3.3, r²SCAN-D4 2.9, CCSD(T) 2.5 (on 131). Between like-charged cases that differ only in the ion or the ligand, the 2741 changes were off by 67% of their measured mean size, and 92% of the 1754 of a power of ten or more had the right sign. Within one oxidation state, the 2708 changes were off by 67% of their measured mean size, and 92% of the 1736 of a power of ten or more had the right sign. The check of ωB97M-V, whose marks were 2 powers of ten, 50% and 85%, was missed."], "members": [{"member": "catecholate, as C₆H₄O₂²⁻", "note": "[Y(C₆H₄O₂)(H₂O)₆]⁺ + C₆H₄O₂²⁻ ⇌ [Y(C₆H₄O₂)₂(H₂O)₄]⁻ + 2 H₂O.", "ωB97M-V": 7.9, "PBE0-D3(BJ)": 7.7, "r²SCAN-D4": 6.7}, {"member": "malonate, as C₃H₂O₄²⁻", "note": "[Y(C₃H₂O₄)(H₂O)₅]⁺ + C₃H₂O₄²⁻ ⇌ [Y(C₃H₂O₄)₂(H₂O)₅]⁻.", "ωB97M-V": 3.4, "PBE0-D3(BJ)": 1.8, "r²SCAN-D4": 3.3}, {"member": "oxalate, as C₂O₄²⁻", "note": "[Y(C₂O₄)(H₂O)₇]⁺ + C₂O₄²⁻ ⇌ [Y(C₂O₄)₂(H₂O)₄]⁻ + 3 H₂O.", "ωB97M-V": 5.6, "PBE0-D3(BJ)": 9.2, "r²SCAN-D4": 6.6}, {"member": "sulfate, as SO₄²⁻", "note": "[Y(SO₄)(H₂O)₇]⁺ + SO₄²⁻ ⇌ [Y(SO₄)₂(H₂O)₆]⁻ + H₂O.", "ωB97M-V": 4.8, "PBE0-D3(BJ)": 5.4, "r²SCAN-D4": 5.3}], "agreement": {"margin": 0.5, "all methods": {"on_each_member's_sign": {"agree": 4, "disagree": 0}, "on_each_pair's_order": {"agree": 5, "disagree": 1}}, "PBE0-D3(BJ) against ωB97M-V": {"on_each_member's_sign": {"agree": 4, "disagree": 0}, "on_each_pair's_order": {"agree": 5, "disagree": 1}, "mean_difference": 0.6, "mean_absolute_difference_as_percent_of_the_mean_size": 27.6, "mean_absolute_difference_in_changes_between_members_as_percent_of_their_mean_size": 114.7}, "r²SCAN-D4 against ωB97M-V": {"on_each_member's_sign": {"agree": 4, "disagree": 0}, "on_each_pair's_order": {"agree": 5, "disagree": 0, "too_close_to_tell": 1}, "mean_difference": 0.05, "mean_absolute_difference_as_percent_of_the_mean_size": 12.9, "mean_absolute_difference_in_changes_between_members_as_percent_of_their_mean_size": 50.3}}}, {"quantity": "log₁₀ K of binding, with no outer waters", "methods_and_checks": ["Single points in def2-TZVPD and SMD water, with any CCSD(T) in a local approximation (DLPNO) and near its basis limit, on B3LYP-D4's structures and vibrations of the lowest forms that a learned potential proposed, at 25 °C. Each species' form was chosen by ωB97M-V, allowing for outer waters, and so needn't be its lowest without them, or in another method. Against 553 binding constants that were measured, or follow from measured constants, ωB97M-V's values with no outer waters were 9.3 powers of ten off on average (185% of their mean size), with a mean error of +9.3. The other methods' average misses were: PBE0-D3(BJ) 10.0, r²SCAN-D4 10.1, LC-ωPBE-D3(BJ) 10.4, CCSD(T) 9.1 (on 188). Between like-charged cases that differ only in the ion or the ligand, the 2741 changes were off by 121% of their measured mean size, and 93% of the 1754 of a power of ten or more had the right sign. Within one oxidation state, the 2708 changes were off by 120% of their measured mean size, and 93% of the 1736 of a power of ten or more had the right sign. The check of ωB97M-V, whose marks were 2 powers of ten, 50% and 85%, was missed."], "members": [{"member": "catecholate, as C₆H₄O₂²⁻", "note": "[Y(C₆H₄O₂)(H₂O)₇]⁺ + C₆H₄O₂²⁻ ⇌ [Y(C₆H₄O₂)₂(H₂O)₄]⁻ + 3 H₂O.", "ωB97M-V": 22.1, "PBE0-D3(BJ)": 22.8, "r²SCAN-D4": 21.5, "LC-ωPBE-D3(BJ)": 23.3}, {"member": "malonate, as C₃H₂O₄²⁻", "note": "[Y(C₃H₂O₄)(H₂O)₅]⁺ + C₃H₂O₄²⁻ ⇌ [Y(C₃H₂O₄)₂(H₂O)₅]⁻.", "ωB97M-V": 9.1, "PBE0-D3(BJ)": 8.6, "r²SCAN-D4": 10.7, "LC-ωPBE-D3(BJ)": 7.5}, {"member": "oxalate, as C₂O₄²⁻", "note": "[Y(C₂O₄)(H₂O)₇]⁺ + C₂O₄²⁻ ⇌ [Y(C₂O₄)₂(H₂O)₄]⁻ + 3 H₂O.", "ωB97M-V": 15.4, "PBE0-D3(BJ)": 16.1, "r²SCAN-D4": 15.0, "LC-ωPBE-D3(BJ)": 16.6}, {"member": "sulfate, as SO₄²⁻", "note": "[Y(SO₄)(H₂O)₇]⁺ + SO₄²⁻ ⇌ [Y(SO₄)₂(H₂O)₇]⁻.", "ωB97M-V": 5.4, "PBE0-D3(BJ)": 5.6, "r²SCAN-D4": 6.9, "LC-ωPBE-D3(BJ)": 4.4}], "agreement": {"margin": 0.5, "all methods": {"on_each_member's_sign": {"agree": 4, "disagree": 0}, "on_each_pair's_order": {"agree": 6, "disagree": 0}}, "PBE0-D3(BJ) against ωB97M-V": {"on_each_member's_sign": {"agree": 4, "disagree": 0}, "on_each_pair's_order": {"agree": 6, "disagree": 0}, "mean_difference": 0.275, "mean_absolute_difference_as_percent_of_the_mean_size": 4.0, "mean_absolute_difference_in_changes_between_members_as_percent_of_their_mean_size": 7.3}, "r²SCAN-D4 against ωB97M-V": {"on_each_member's_sign": {"agree": 4, "disagree": 0}, "on_each_pair's_order": {"agree": 6, "disagree": 0}, "mean_difference": 0.525, "mean_absolute_difference_as_percent_of_the_mean_size": 7.9, "mean_absolute_difference_in_changes_between_members_as_percent_of_their_mean_size": 15.1}, "LC-ωPBE-D3(BJ) against ωB97M-V": {"on_each_member's_sign": {"agree": 4, "disagree": 0}, "on_each_pair's_order": {"agree": 6, "disagree": 0}, "mean_difference": -0.05, "mean_absolute_difference_as_percent_of_the_mean_size": 9.6, "mean_absolute_difference_in_changes_between_members_as_percent_of_their_mean_size": 18.8}}}, {"quantity": "the product's shortest bond from the centre to that ligand, in Å", "methods_and_checks": ["B3LYP-D4 in C-PCM water, with no outer waters. Each species' form was chosen by ωB97M-V, allowing for outer waters, and so needn't be its lowest without them, or in another method."], "members": [{"member": "catecholate, as C₆H₄O₂²⁻", "note": "In [Y(C₆H₄O₂)₂(H₂O)₄]⁻.", "B3LYP-D4": 2.262}, {"member": "malonate, as C₃H₂O₄²⁻", "note": "In [Y(C₃H₂O₄)₂(H₂O)₅]⁻.", "B3LYP-D4": 2.294}, {"member": "oxalate, as C₂O₄²⁻", "note": "In [Y(C₂O₄)₂(H₂O)₄]⁻.", "B3LYP-D4": 2.315}, {"member": "sulfate, as SO₄²⁻", "note": "In [Y(SO₄)₂(H₂O)₇]⁻.", "B3LYP-D4": 2.356}]}]}